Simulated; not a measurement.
{"formula": "In5SnBi4", "space_group": "P4/mmm", "property": "relaxed structure and formation energy", "method": {"name": "r²SCAN+rVV10", "program": "dft"}, "notes": ["A learned potential took the relaxation's first steps, and DFT finished it. No distortion of lower symmetry was looked for, except any that an order of spins or orbitals brings, so the crystal may be unstable against one.", "The values with spin–orbit coupling rest on a further run, with no atom moved. All the others leave it out.", "The hull is built from a list of measured and predicted phases of these elements, in the same method. Most of those were relaxed by a learned potential and then loosely by DFT, which in a few left the potential's cell as it was.", "Without spin–orbit coupling, which lowers free atoms of Tl, Pb, Bi and Po, the cohesive energy is too high.", "The states at the Fermi level are averaged over about 0.1 eV.", "A label such as In1 counts that element's sites, in the structure's order.", "The formation energy is relative to fcc In, grey Sn and rhombohedral Bi.", "Our list of phases has no other structure of this formula, so none was compared."], "values": {"formation_energy_eV_per_atom": 0.085, "energy_above_hull_meV_per_atom": 117, "cohesive_energy_eV_per_atom": 2.6, "band_gap_eV": 0.0, "states_at_fermi_level_per_eV_per_atom": 0.52, "unenhanced_sommerfeld_coefficient_mJ_per_K2_per_mol_of_atoms": 1.23, "density_g_per_cm3": 8.85, "volume_Å3_per_atom": 28.68, "magnetic_order": "none", "formation_energy_with_spin_orbit_eV_per_atom": 0.079, "band_gap_with_spin_orbit_eV": 0.0, "states_at_fermi_level_with_spin_orbit_per_eV_per_atom": 0.49, "dimensions_of_bonding": 3, "is_polar": false, "nearest_neighbours_Å": {"Bi–Bi": 3.33, "In–In": 3.33, "Sn–Sn": 3.33}, "neighbours": {"In1": "4 In at 3.33 Å and 8 Bi at 3.53 Å [cuboctahedron]", "In2": "4 In at 3.33 Å and 8 Bi (4 at 3.52 and 4 at 3.53 Å) [cuboctahedron]", "In3": "4 In at 3.33 Å, 4 Sn at 3.37 Å and 4 Bi at 3.54 Å [cuboctahedron]", "Sn": "4 Sn at 3.33 Å and 8 In at 3.37 Å [cuboctahedron]", "Bi1": "4 Bi at 3.33 Å and 8 In at 3.53 Å [cuboctahedron]", "Bi2": "4 Bi at 3.33 Å and 8 In (4 at 3.52 and 4 at 3.54 Å) [cuboctahedron]"}, "lowest_mixture_of_other_formulas": [{"formula": "InBi", "space_group": "F-43m", "share_of_atoms": 0.8, "formation_energy_eV_per_atom": -0.04, "structure_is_from": "the Materials Project"}, {"formula": "In", "share_of_atoms": 0.1}, {"formula": "Sn", "share_of_atoms": 0.1}], "energy_above_that_mixture_meV_per_atom": 117}, "structure": {"cell": {"a": 3.328, "c": 25.894}, "sites": [["In", "1a", 0, 0, 0], ["In", "2g", 0, 0, 0.2037], ["In", "2g", 0, 0, 0.407], ["Sn", "1d", 0.5, 0.5, 0.5], ["Bi", "2h", 0.5, 0.5, 0.1019], ["Bi", "2h", 0.5, 0.5, 0.3048]], "relaxed_in": "r²SCAN+rVV10", "before_relaxation": {"source": "a calculated one from the Alexandria database", "space_group": "P4/mmm", "cell": {"a": 3.507, "c": 23.893}, "sites": [["In", "1a", 0, 0, 0], ["In", "2g", 0, 0, 0.2043], ["In", "2g", 0, 0, 0.407], ["Sn", "1d", 0.5, 0.5, 0.5], ["Bi", "2h", 0.5, 0.5, 0.1021], ["Bi", "2h", 0.5, 0.5, 0.307]]}}, "notes_on_the_results": {"notes": ["The InBi in the mixture lies 13 meV per atom below a measured form, which is in space group P4/nmm (COD 9008957).", "No moments survive from a start with parallel spins."], "on_the_method": {"known_error": "On compounds with a large volume per atom in our tests, it missed measured formation enthalpies by 0.06 eV per atom and volumes by 1.7% on average. Its competing phases and elements may have used any of our builds. Put on one zero, their energies agreed within 0.13 meV per atom in nine of ten, but about one magnetic run in fifty ended in another state."}}, "run_times": {"relaxation_and_ground_state": ["The learned potential PET-MAD, first guess at the structure, which DFT may not use (10 atoms): 15 s on 4 vCPUs (AMD EPYC).", "r²SCAN+rVV10 single point, 3 runs (10 atoms): from 13 s (49 k-points, spin-polarised) to 16 s (128 k-points, light settings) on 4 vCPUs, summing to 44 s.", "r²SCAN+rVV10 relaxation, 3 runs (10 atoms): from 7 s (128 k-points, 2 steps) to 22 s (128 k-points, 14 steps) on 16 vCPUs, summing to 50 s.", "r²SCAN+rVV10 single point with band energies (10 atoms, 144 k-points, bands at 100 k-points): 10 s on 16 vCPUs (AMD EPYC).", "r²SCAN+rVV10 single point with density of states (10 atoms, 98 k-points, 784-point k-mesh for the density of states): 22 s on 16 vCPUs (Intel Xeon).", "r²SCAN+rVV10+SOC single point with density of states (10 atoms, 98 k-points, 784-point k-mesh for the density of states): 19 s on 16 vCPUs (AMD EPYC).", "Together these used 31 vCPU-minutes."]}}